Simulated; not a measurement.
{"formula": "Sr2CaUO6", "space_group": "P2_1/c", "property": "large polarons", "method": {"name": "r²SCAN, by Fröhlich's model and Feynman's solution of it, from the band masses, the Born charges and the vibrations at Γ", "program": "dft", "known_error": "In our tests on six simple semiconductors and halides, the electrons' coupling lay within 20% of the value that follows from measurements in five (listed by Devreese, arXiv:cond-mat/0004497) and was half of it in CuCl (whose measured phonon we took from memory), and holes, edges of d or f bands and compounds of Pb, Bi or Po weren't tested."}, "notes": ["Spin–orbit coupling is left out. Where an edge is made of the levels of U, other than s levels, it can change that carrier's mass severalfold, and the other values change with the mass.", "Masses are in electron masses, at the polar phonons' energy from each band edge, and α is the Fröhlich coupling. The model leaves out short-range forces, which can trap a carrier whatever its α.", "Here k is in the reciprocal vectors of the cell that is given.", "The remaining notes are on the crystal's structure and ground state.", "Where empty 5f levels set the gap, that in r²SCAN can be far narrower than a hybrid functional's, and we haven't tested it against measurement.", "With spin–orbit coupling a gap in r²SCAN is usually too narrow, so it needn't be nearer the real one than the gap without."], "values": {"electron_frohlich_coupling": null, "electron_polaron_binding_meV": null, "electron_polaron_mass_m_e": null, "hole_frohlich_coupling": null, "hole_polaron_binding_meV": null, "hole_polaron_mass_m_e": null, "mean_longitudinal_polar_phonon_meV": 56}, "structure": {"cell": {"a": 5.929, "b": 6.087, "c": 10.301, "beta": 124.89}, "sites": [["Sr", "4e", 0.2343, 0.0482, 0.7475], ["Ca", "2a", 0, 0, 0], ["U", "2d", 0.5, 0, 0.5], ["O", "4e", 0.1678, 0.1888, 0.4509], ["O", "4e", 0.2523, 0.72, 0.4393], ["O", "4e", 0.3688, 0.0425, 0.2655]], "relaxed_in": "r²SCAN", "starting_structure": "a calculated one from the Materials Project"}, "ground_state": {"method": "r²SCAN", "program": "dft", "energy_above_hull_meV_per_atom": 0, "magnetic_order": "none"}, "notes_on_the_results": {"notes": ["ε∞ is 3.79 and ε₀ is 13.9, and 1/ε∞ − 1/ε₀, as a mean over directions, is 0.191. The longitudinal polar modes that screen most lie between 20 and 83 meV. One mean stands for them only roughly.", "Electrons, at the zone-boundary point k = (0.5, 0, 0): their bands are flat in some direction, so they have no mass, and the model doesn't apply.", "Holes, at Γ: the conductivity mass is 2.4, and α uses ⟨√m⟩² = 2.6. Summed over the polar modes, α is 5.02, and with a mean phonon of 56 meV the length √(ħ/2mω) is 5.1 Å. The polaron is bound by 303 meV, and its mass is 13. By direction and band, the masses run from about 1.5 to 4.6 or more, so one mass stands for them only roughly. So heavy a carrier, with so short a length, may really be a small polaron, which this model doesn't describe. None of these numbers for the holes counts as a value, since in r²SCAN another valley at a point near k = (0.5, 0.5, −0.5), or a flat stretch of the band, lies within 0.05 eV of their edge, and the model leaves that out."]}, "run_times": {"this_property": ["r²SCAN DFPT Γ-point phonons, permittivity and Born charges with their ground state (20 atoms, 60 k-points, 96-point k-mesh for the field's response in a reduced basis): 15 min on 16 vCPUs (AMD EPYC).", "r²SCAN single point with band energies, 2 runs (20 atoms, 36 k-points, bands at 105 k-points): 17 s each on 16 vCPUs (AMD EPYC).", "r²SCAN single point with band energies, 2 runs (20 atoms, 36 k-points, bands at 20 k-points): 18 to 21 s each on 4 vCPUs (AMD EPYC).", "Together these used 4.1 vCPU-hours."]}}